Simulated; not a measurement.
{"formula": "Ni2CuIn", "space_group": "Pmmn", "property": "relaxed structure and formation energy", "method": {"name": "r²SCAN", "program": "dft", "known_error": "On alloys and other crystals with few anions or none in our tests, it missed measured formation enthalpies by 0.05 eV per atom and volumes by 1.5% on average. Its competing phases and elements may have used any of our builds. Put on one zero, their energies agreed within 0.13 meV per atom in nine of ten, but about one magnetic run in fifty ended in another state."}, "notes": ["A learned potential took the relaxation's first steps, and DFT finished it. No distortion of lower symmetry was looked for, except any that an order of spins or orbitals brings, so the crystal may be unstable against one.", "The hull is built from a list of measured and predicted phases of these elements, in the same method. Most of those were relaxed by a learned potential and then loosely by DFT, which in a few left the potential's cell as it was.", "In our tests the cohesive energies of 22 transition metals missed by 0.4 eV per atom on average, and a compound carries its elements' errors in proportion.", "The states at the Fermi level are averaged over about 0.1 eV.", "The formation energy is relative to ferromagnetic fcc Ni, fcc Cu and tetragonal In."], "structure": {"origin_choice": 2, "cell": {"a": 4.257, "b": 5.409, "c": 4.487}, "sites": [["Ni", "4e", 0.25, 0.5028, 0.1744], ["Cu", "2a", 0.25, 0.25, 0.7086], ["In", "2b", 0.25, 0.75, 0.6766]], "relaxed_in": "r²SCAN", "before_relaxation": {"source": "a calculated one from the Alexandria database", "space_group": "Pmmn", "origin_choice": 2, "cell": {"a": 4.305, "b": 5.473, "c": 4.552}, "sites": [["Ni", "4e", 0.25, 0.503, 0.1724], ["Cu", "2a", 0.25, 0.25, 0.7078], ["In", "2b", 0.25, 0.75, 0.6746]]}}, "values": {"formation_energy_eV_per_atom": -0.06, "energy_above_hull_meV_per_atom": 52, "cohesive_energy_eV_per_atom": 3.96, "band_gap_eV": 0.0, "states_at_fermi_level_per_eV_per_atom": 0.44, "unenhanced_sommerfeld_coefficient_mJ_per_K2_per_mol_of_atoms": 1.04, "density_g_per_cm3": 9.51, "volume_Å3_per_atom": 12.92, "magnetic_order": "none", "dimensions_of_bonding": 3, "is_polar": false, "nearest_neighbours_Å": {"Ni–Cu": 2.5, "Ni–In": 2.6}, "neighbours": {"Ni": "4 Cu (1 at 2.50, 2 at 2.57 and 1 at 2.76 Å), 4 In (1 at 2.60 and 3 at 2.62 Å) and 4 Ni (2 at 2.64, 1 at 2.67 and 1 at 2.73 Å) [anticuboctahedron]", "Cu": "8 Ni (2 at 2.50, 4 at 2.57 and 2 at 2.76 Å) and 4 In (2 at 2.71 and 2 at 2.74 Å) [anticuboctahedron]", "In": "8 Ni (2 at 2.60 and 6 at 2.62 Å) and 4 Cu (2 at 2.71 and 2 at 2.74 Å) [anticuboctahedron]"}, "shortest_distances_of_other_pairs_Å": {"In–In": 3.79, "Cu–Cu": 3.92}, "lowest_mixture_of_other_formulas": [{"formula": "NiIn", "space_group": "P6/mmm", "share_of_atoms": 0.5, "formation_energy_eV_per_atom": -0.222, "structure_is_from": "the Materials Project"}, {"formula": "Cu", "share_of_atoms": 0.25}, {"formula": "Ni", "share_of_atoms": 0.25}], "energy_above_that_mixture_meV_per_atom": 52}, "notes_on_the_results": {"notes": ["Another structure of this formula, one from Alexandria in space group I4/mmm, lies 6 meV per atom below the crystal. That structure has a formation energy of −0.065 eV per atom and 12.9 Å³ per atom, and is listed with 4 atoms in its primitive cell. On its own mesh of k-points, that structure's gap is zero in r²SCAN.", "No lower state came from starting with parallel spins."]}, "run_times": {"relaxation_and_ground_state": ["The learned potential PET-OMat, first guess at the structure, which DFT may not use (8 atoms): 11 s on 4 vCPUs (AMD EPYC).", "r²SCAN single point, 5 runs (8 atoms): from 8 s (300 k-points, light settings) to 22 s (864 k-points) on 4 vCPUs, summing to 80 s.", "r²SCAN relaxation, 2 runs (8 atoms): 9 s (360 k-points, 5 steps) and 13 s (864 k-points, 4 steps) on 16 vCPUs (AMD EPYC).", "r²SCAN single point with band energies (8 atoms, 420 k-points, bands at 360 k-points): 6 s on 16 vCPUs (AMD EPYC).", "Together these used 14 vCPU-minutes."]}}